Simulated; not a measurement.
{"formula": "Cs3Rb2TlCl6", "space_group": "C2/m", "property": "effective masses", "method": {"name": "r²SCAN+rVV10 without spin–orbit coupling or phonons, as the bare bands' conductivity masses, averaged over each edge's carriers at 300 K", "program": "The DFT code and BoltzTraP2 26.3.1"}, "notes": ["A carrier's mass is the harmonic mean over directions.", "The distance to the next band is the least at one k-point, among the states within 0.1 eV of the edge.", "Spin–orbit coupling on its heavy atoms can change the masses markedly.", "Values are capped at 50 mₑ. A heavier mass is only rough, and the interpolation's noise can make it far too light.", "Coordinates of k are in the reciprocal axes of the conventional cell.", "The remaining notes are on the crystal's structure and ground state.", "Without spin–orbit coupling, the gap in r²SCAN+rVV10 of a halide of Tl or Pb is typically about 10% too narrow.", "With spin–orbit coupling a gap in r²SCAN+rVV10 is usually too narrow, so it needn't be nearer the real one than the gap without."], "caution": "Some of these results are doubtful; see the notes after them.", "values": {"electron_mass_mₑ": 0.78, "electron_masses_by_direction_mₑ": {"along b": 0.47, "along c": 0.58, "normal to the bc plane": "over 50"}, "electron_density_of_states_mass_mₑ": 1.5, "effective_density_of_conduction_states_at_300_K_per_cm3": 4.7e+19, "conduction_bottom_at": "zone-boundary point k = (0, 0, 0.5)", "distance_to_the_next_conduction_band_eV": 0.55, "hole_mass_mₑ": 3.7, "hole_masses_by_direction_mₑ": {"along b": 2.4, "along c": 2.5, "normal to the bc plane": "over 50"}, "hole_density_of_states_mass_mₑ": 4.7, "effective_density_of_valence_states_at_300_K_per_cm3": 2.5e+20, "valence_top_at": "zone-boundary point k = (0.5, 0.5, −0.5)", "distance_to_the_next_valence_band_eV": 0.81}, "structure": {"cell": {"a": 20.667, "b": 4.726, "c": 9.491, "beta": 103.65}, "sites": [["Cs", "2a", 0, 0, 0], ["Cs", "4i", 0.3337, 0, 0.6642], ["Rb", "4i", 0.334, 0, 0.1669], ["Tl", "2c", 0, 0, 0.5], ["Cl", "4i", 0.1613, 0, 0.593], ["Cl", "4i", 0.1704, 0, 0.0755], ["Cl", "4i", 0.4965, 0, 0.2632]], "relaxed_in": "r²SCAN+rVV10", "starting_structure": "a calculated one from the Alexandria database"}, "ground_state": {"method": "r²SCAN+rVV10", "program": "dft", "energy_above_hull_meV_per_atom": 32, "magnetic_order": "none"}, "notes_on_the_results": {"notes": ["Electrons, whose edge lies at the zone-boundary point k = (0, 0, 0.5): 0.47 mₑ along b, 0.58 along c and 93 normal to the bc plane, with a harmonic mean of 0.78. Their density-of-states mass, with all bands and valleys, is 1.51 mₑ. At the edge's own wavevector, the next band lies 0.88 eV higher. Among the states within 0.1 eV of the edge, that vertical distance falls to about 0.55 eV.", "Holes, whose edge lies at the zone-boundary point k = (0.5, 0.5, −0.5): 2.39 mₑ along b, 2.51 along c and 2300 normal to the bc plane, with a harmonic mean of 3.67. Their density-of-states mass, with all bands and valleys, is 4.69 mₑ. At the edge's own wavevector, the next band lies 0.92 eV lower. Among the states within 0.1 eV of the edge, that vertical distance falls to about 0.81 eV."], "on_the_method": {"known_error": "We have no test on bands as narrow as its holes', whose masses depend strongly on the functional, and whose real carriers often hop as small polarons."}}, "run_times": {"this_property": ["r²SCAN+rVV10 single point with band energies, 5 runs (12 atoms, 24 k-points): from 7 s (bands at 40 k-points) to 32 s (bands at 320 k-points) on 16 vCPUs (Intel Xeon), summing to 1.8 min.", "BoltzTraP2, band interpolation and Boltzmann transport (12 atoms, 2 bands, 537 irreducible k-points): 3 s on 4 vCPUs (AMD EPYC).", "Together these used 28 vCPU-minutes."]}}